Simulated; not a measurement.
{"fragment": "SiH3CH3", "formula": "SiCH6", "covered_by": "F*, 12 in the cell, or 12.3 a nm²", "face": "CsCl-type RuSi(110)", "about": "Part of a network of reactions for the thermal atomic layer deposition of RuSi on itself. The slab was cut from the crystal at rev-vdW-DF2's lattice (a = 2.931 Å), and is 6.3 Å thick, with its lowest 50% of atoms held and Ru and Si outermost. In rev-vdW-DF2 it had the lowest surface energy of 8 endings of 5 low-index faces that aren't polar, each in its smallest cell, at chemical potentials midway between those of the film's equilibria with its two neighbouring solids. In rev-vdW-DF2's tests of this slab with Cl, CO and an adatom, a finer k-mesh than the energies' moved an energy of adsorption by up to 0.03 eV (1.5%), a wider cell (where the site was the same) by 0.02 eV (1.1%), and more held layers by 0.04 eV (2.2%), where the percentages are of those energies' mean size. The film is taken to be this form of the crystal, though it may grow in another, or be amorphous.", "method": "Plane-wave PAW DFT in our DFT code. rev-vdW-DF2 made the structures and vibrations, from starts that learned potentials proposed, and r²SCAN+rVV10, optB88-vdW and RPBE are single points on those structures. optB88-vdW is close kin to rev-vdW-DF2, so their agreement shows little. RPBE has no dispersion, so it binds large fragments too weakly, to the slab and to each other. A star marks what is adsorbed. Energies are electronic, with no zero-point energy unless they say so. PET-MAD ran with D3 dispersion. The slab is Ru32Si32, with its lowest 32 atoms held, in a cell of 0.97 nm² by 25 Å, with a dipole correction. Its k-mesh is 2×2 shifted for structures and 3×3 for energies, which are extrapolated from a Gaussian smearing of 0.2 eV. Each energy had a search for lower electronic states. rev-vdW-DF2's also tested for a magnet, and the other methods have spin only where it found one. In a bond or a structure the slab's atoms are marked (s) and the layer's (l), and z is from the slab's highest atom under the layer alone. Atoms count as bonded within 1.22 times the sum of their covalent radii plus 0.1 Å, and hollows of different stacking aren't told apart. Wavenumbers are with the slab held still, so by the reduced mass the stretch of a bond to one of its atoms is too low, by up to about half where that atom is much the lighter. The layer is held still too, so the stretch of a heavy atom's bond to one of its light atoms can be several times too low. The layer's copies are spectators, and whatever the equation names is added to them. Every structure has that same count, which stay whole on the slab but are arranged anew, and its energy is taken against the layer alone, as its own search arranged it, which needn't be the lowest way. What is added can squeeze the spectators into the rest of a small cell, which can cost more than on a wide face at this coverage. Only a metal atom that is added, bare or in a complex, may bond to spectators, and not if one of its ligands is their like. Any other bond to one counts as another species, and so as another step. Whether such a layer would form, or last at a process's temperature, isn't tested here.", "the_layer_alone_in_rev-vdW-DF2": {"copies_by_their_bonds": {"F to 1 Si": 10, "F to 1 Ru and 1 Si": 2}, "it_rebuilds_the_face": "It moves atoms of the slab by up to about 1.7 Å."}, "known_errors": ["Against 9 binding energies of H, O and small molecules on Ru, Rh and Ir, derived from measurements, the mean absolute error was 0.33 eV (29% of the mean size) in rev-vdW-DF2, 0.49 (43%) in r²SCAN+rVV10, 0.33 (29%) in optB88-vdW and 0.29 (25%) in RPBE. In rev-vdW-DF2, all of them were too strong. RPBE's error is mostly that of NH₃ and two alkanes, which it binds too weakly or not at all. In rev-vdW-DF2, 7 differences between them of over 0.2 eV (0.61 on average) were 25% off, and 100% had the right sign. So rev-vdW-DF2 missed our pass mark (0.2 eV and 25%, with differences under 50% off and 85% right in sign). Trends between faces are barely tested. No measured case had a halogen, a precursor or a large ligand, or was on Mo or a compound.", "That check is of clean faces. Among spectators only two values were checked, water's binding among O on Ru and CO's barrier to burning among O on Rh (with 0.44 of a layer, against the measured 0.5), and the mean absolute error was 0.18 eV (20% of the mean size) in rev-vdW-DF2, 0.33 (37%) in r²SCAN+rVV10, 0.18 (21%) in optB88-vdW and 0.27 (30%) in RPBE. These are too few for a pass.", "A lower arrangement may exist. A fragment that is no step's reactant has seldom had such a start.", "Of 161 random states and tops on covered faces, a search twice as long from another seed found one lower by over 0.1 eV for 29 (18%), by 1.12 eV at most, and only a higher one for 25. It found one for 1 of the 2 that had none.", "In 14 random cases with no spin in the narrower cells, VASP's r²SCAN+rVV10 gave the saddles' heights over their two ends within 0.008 eV of this program's on average (1.0% of their mean size), and 0.04 eV at worst."], "search": "The learned potential PET-MAD relaxed 112 starts, and then 64 changes to the lowest. The starts brought the free molecule down onto the layer or into a hole in it, or took its poses from the clean face, so a lower form may lie behind a barrier. Some were set aside, as it broke up (12 starts); one of the slab's atoms left its site (6 starts); a spectator rose out of contact with the slab (2 starts). Another learned potential relaxed the lowest again. DFT relaxed 5 of the proposed structures.", "reaction": "SiH3CH3(g) → SiH3CH3*", "its_energy_eV": {"covered": {"rev-vdW-DF2": -0.75, "r²SCAN+rVV10": -1.0, "optB88-vdW": -0.56, "RPBE": 0.51, "range": "1.51 eV, 214% of their mean size (0.44 eV without RPBE)", "signs": "differ, but only by RPBE's"}, "clean": {"rev-vdW-DF2": -1.65, "r²SCAN+rVV10": -1.86, "optB88-vdW": -1.47, "RPBE": -0.89}}, "rise_from_the_clean_face_eV": {"rev-vdW-DF2": 0.9, "r²SCAN+rVV10": 0.86, "optB88-vdW": 0.9, "RPBE": 1.4, "range": "0.54 eV, 53% of their mean size (0.04 eV without RPBE)", "signs": "agree"}, "in_rev-vdW-DF2": {"bonded": "Si to 2 Ru; H to 1 Ru (×2)", "bonded_on_the_clean_face": "Si to 2 Ru; H to 1 Ru (×2)", "bonds_to_the_slab_Å": {"Si5–Ru(s)": [2.49, 2.89], "H6–Ru(s)": [1.7], "H8–Ru(s)": [1.73]}, "own_bonds_Å": {"C1–H2": 1.09, "C1–H3": 1.1, "C1–H4": 1.1, "C1–Si5": 1.87, "Si5–H6": 1.71, "Si5–H7": 1.48, "Si5–H8": 1.71}, "bader_charge_e": 0.33, "bader_charges_e": {"C1": -0.72, "H2": 0.08, "H3": 0.05, "H4": 0.04, "Si5": 2.32, "H6": -0.4, "H7": -0.6, "H8": -0.42}, "work_function_eV": {"the_layer_alone": 6.92, "with_it": 6.12}, "wavenumbers_cm-1": "92 125 156 186 221 265 460 490 640 681 760 769 956 1080 1137 1239 1392 1406 1559 1707 2236 2939 3004 3107", "to_the_nearest_spectators_Å": ["H6–F(l) 2.20", "H2–F(l) 2.44", "H8–F(l) 2.47"], "structure_Å": "C1 0.00 0.00 2.37; H2 0.93 -0.54 2.19; H3 -0.71 -0.66 2.91; H4 0.19 0.87 3.02; Si5 -0.89 0.70 0.89; H6 0.42 1.43 0.08; H7 -1.86 1.63 1.51; H8 -1.91 -0.58 0.41; Ru(s) -2.01 -0.82 -1.30; Ru(s) -0.40 1.55 -1.41; F(l) 2.22 2.60 0.58; F(l) 2.68 0.13 0.64; F(l) -2.13 -2.79 1.49"}, "doubts": ["Some of these results are doubtful; see the notes after them."], "notes_on_the_results": {"doubts": ["SiH3CH3*, with the layer, moves an atom of the slab by about 2.15 Å, so it doesn't simply lie on the face as that was cut.", "In rev-vdW-DF2 3 of 5 starts of SiH3CH3* didn't stay as they were. The lowest of those moved an atom of the surface by 2.3 Å, 0.49 eV below the given state, which may be short-lived.", "On PET-MAD 18 of 112 starts of SiH3CH3* broke up, so it may split where it reaches the slab, as most of those starts put it in a ready hole in the layer. Its state is only the lowest that stayed whole.", "On PET-MAD 20 of 40 starts of SiH3CH3* on the clean face broke up, so it may split as it lands. Its state is only the lowest that stayed whole."]}, "run_times": ["a search for a fragment's layers with the learned potential PET-MAD (84 atoms): 1,757 s on 16 vCPUs (AMD EPYC).", "anneals by molecular dynamics, and relaxations with a learned potential, and not DFT (76 atoms): 115 s on one shared H100.", "relaxations with a learned potential, and not DFT, 2 runs (76 to 84 atoms): 2 to 3 s each on one shared H100.", "rev-vdW-DF2 relaxation of a slab in our DFT code, 10 runs (76 to 84 atoms): 64 to 512 s each on 16 vCPUs (AMD EPYC, Intel Xeon).", "rev-vdW-DF2 single point on a slab in our DFT code, with a search for lower electronic states, 9 runs (76 to 84 atoms): 18 to 651 s each on 16 vCPUs (AMD EPYC, Intel Xeon).", "a search for a fragment's poses with the learned potential PET-MAD (72 atoms): 350 s on 16 vCPUs (AMD EPYC).", "a search for a fragment's poses among spectators with the learned potential PET-MAD (84 atoms): 1,528 s on 16 vCPUs (Intel Xeon).", "r²SCAN+rVV10 single point on a slab in our DFT code, with a search for lower electronic states, 5 runs (76 to 84 atoms): 112 to 163 s each on 16 vCPUs (AMD EPYC).", "optB88-vdW single point on a slab in our DFT code, with a search for lower electronic states, 5 runs (76 to 84 atoms): 36 to 61 s each on 16 vCPUs (AMD EPYC, Intel Xeon).", "RPBE single point on a slab in our DFT code, with a search for lower electronic states, 5 runs (76 to 84 atoms): 20 to 83 s each on 16 vCPUs (AMD EPYC, Intel Xeon).", "rev-vdW-DF2 force constants of an adsorbate by finite differences in our DFT code, 2 runs (84 atoms): 424 to 470 s each on 16 vCPUs (Intel Xeon).", "rev-vdW-DF2 relaxation with a molecule's height held in our DFT code, with the learned potential PET-MAD choosing the steps (84 atoms): 218 s on 16 vCPUs (Intel Xeon)."]}